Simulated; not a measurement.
{"formula": "CsSnPS4", "space_group": "Pnma", "property": "large polarons", "method": {"name": "r²SCAN+rVV10, by Fröhlich's model and Feynman's solution of it, from the band masses, the Born charges and the vibrations at Γ, with the response to a field in r²SCAN", "program": "dft", "known_error": "In our tests on six simple semiconductors and halides, the electrons' coupling lay within 20% of the value that follows from measurements in five (listed by Devreese, arXiv:cond-mat/0004497) and was half of it in CuCl (whose measured phonon we took from memory), and holes, edges of d or f bands and compounds of Pb, Bi or Po weren't tested."}, "notes": ["The values leave out spin–orbit coupling.", "The remaining notes are on the crystal's structure and ground state.", "The gap in r²SCAN+rVV10 is typically 20 to 30% too narrow, by our tests."], "caution": "Some of these results are doubtful; see the notes after them.", "structure": {"cell": {"a": 18.311, "b": 6.667, "c": 6.194}, "sites": [["Cs", "4c", 0.204, 0.25, 0.1156], ["Sn", "4c", 0.5009, 0.25, 0.7867], ["P", "4c", 0.4043, 0.25, 0.3093], ["S", "4c", 0.0169, 0.25, 0.1445], ["S", "4c", 0.3522, 0.25, 0.5955], ["S", "8d", 0.1217, 0.4992, 0.6351]], "relaxed_in": "r²SCAN+rVV10", "starting_structure": "a calculated one from the Materials Project"}, "values": {"electron_frohlich_coupling": null, "electron_polaron_binding_meV": null, "electron_polaron_mass_m_e": null, "hole_frohlich_coupling": null, "hole_polaron_binding_meV": null, "hole_polaron_mass_m_e": null, "mean_longitudinal_polar_phonon_meV": null}, "ground_state": {"method": "r²SCAN+rVV10", "program": "dft", "energy_above_hull_meV_per_atom": 16, "magnetic_order": "none"}, "notes_on_the_results": {"notes": ["A vibration at Γ is imaginary, at 39i cm⁻¹, so the crystal would distort. That vibration's kinetic energy is 60% S and 36% Sn. The model can't be solved with that vibration. ε∞, which doesn't depend on the vibrations, is 5.27.", "The remaining notes are on the crystal's structure and ground state.", "The crystal's relaxation moved far from the starting structure."]}, "run_times": {"this_property": ["r²SCAN+rVV10 finite-difference Γ-point phonons with their ground state (28 atoms, 18 k-points): 3.0 min on 16 vCPUs (AMD EPYC).", "r²SCAN DFPT permittivity and Born charges with their ground state (28 atoms, 18 k-points, further k-points of its own for the field's response): 93 s on 16 vCPUs (AMD EPYC).", "r²SCAN+rVV10 single point with band energies, 5 runs (28 atoms, 12 k-points): from 9 s (bands at 6 k-points) to 49 s (bands at 197 k-points) on 16 vCPUs (AMD EPYC), summing to 1.8 min.", "r²SCAN+rVV10 single point with band energies (28 atoms, 12 k-points, bands at 1 k-point): 16 s on 4 vCPUs (AMD EPYC).", "Together these used 1.7 vCPU-hours."]}}